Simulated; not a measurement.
{"formula": "CuScGeSe3", "space_group": "Cmcm", "property": "electric field gradients and quadrupole couplings", "method": {"name": "r²SCAN", "program": "dft", "known_error": "In our tests on 74 crystals, 83 quadrupole couplings of various elements lay typically 10% from the measured ones, and within 25% four times in five, though small ones can be far off."}, "notes": ["The gradients are for atoms at rest. Vzz is the tensor's principal value of largest size. A coupling is the size of eQVzz/h, for the isotope's tabulated quadrupole moment Q (Stone, IAEA, INDC(NDS)-0833, 2021). A site's number counts its element's sites in the structure's order.", "The remaining notes are on the crystal's structure and ground state.", "r²SCAN puts Cu's and Ag's filled d levels too high, so such a compound's gap is typically 0.6 to 1.1 eV too narrow, and can close."], "caution": "Some of these results are doubtful; see the notes after them.", "structure": {"cell": {"a": 3.781, "b": 13.653, "c": 10.18}, "sites": [["Cu", "4c", 0, 0.4621, 0.25], ["Sc", "4a", 0, 0, 0], ["Ge", "4c", 0, 0.8138, 0.25], ["Se", "4c", 0, 0.0737, 0.25], ["Se", "8f", 0, 0.361, 0.0542]], "relaxed_in": "r²SCAN", "starting_structure": "a calculated one from the Open Quantum Materials Database"}, "values": {"sites": {"Cu": {"Vzz_1e21_V_per_m2": 1.11, "asymmetry": 0.26, "Vzz_axis": "along a", "isotope": "63Cu", "quadrupole_coupling_size_MHz": 5.88, "highest_NQR_line_MHz": 2.97}, "Sc": {"Vzz_1e21_V_per_m2": -1.26, "asymmetry": 0.53, "isotope": "45Sc", "quadrupole_coupling_size_MHz": 6.68, "highest_NQR_line_MHz": 1.39}, "Ge": {"Vzz_1e21_V_per_m2": -0.75, "asymmetry": 0.81, "isotope": "73Ge", "quadrupole_coupling_size_MHz": 3.56, "highest_NQR_line_MHz": 0.56}, "Se1": {"Vzz_1e21_V_per_m2": 7.62, "asymmetry": 0.99}, "Se2": {"Vzz_1e21_V_per_m2": 11.3, "asymmetry": 0.56}}}, "ground_state": {"method": "r²SCAN", "program": "dft", "energy_above_hull_meV_per_atom": 140, "magnetic_order": "none"}, "notes_on_the_results": {"notes": ["By Löwdin's projections, Cu's d orbitals hold 9.69 electrons, and dxy + dx²−y² − (dxz + dyz)/2 − dz² is +0.03, with z along the axis of Vzz. These counts move charge from anions to cations, so they compare only between sites with like neighbours, and to about 0.03 electron. A positive imbalance makes Vzz more positive, but uneven p orbitals, which aren't counted, often outweigh it.", "Where the asymmetry is near 1, Vzz's sign and axis say little.", "The remaining notes are on the crystal's structure and ground state.", "The crystal's relaxation moved far from the starting structure."]}, "run_times": {"this_property": ["r²SCAN single point with electric field gradients (12 atoms, 160 k-points): 24 s on 4 vCPUs (AMD EPYC).", "r²SCAN single point (12 atoms, 160 k-points): 41 s on 4 vCPUs (AMD EPYC).", "Together these used 4.3 vCPU-minutes."]}}